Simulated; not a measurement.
{"formula": "GeSiS4", "space_group": "I-4", "property": "point defect", "of": {"defect": "N on S's site"}, "method": {"name": "HSE06 supercell at one k-point, with the atoms held where r²SCAN left them after a search in PBEsol, and corrected for its size", "program": "VASP 6.6.1, with our DFT code for the band gap and the permittivities, and pydefect 0.10.1 for the correction", "known_error": "Only two deep acceptors' levels were checked, which were 0.06 and 0.13 eV deeper than measured."}, "notes": ["Charges from +1 to −1 were calculated, in a supercell of 48 atoms whose images lie 11.2 Å apart. There, at one mean-value k-point, away from Γ, VASP relaxed eight defect structures with PBEsol, and then, with r²SCAN, the best at each charge that the defect held. A relaxation stops, often at its first step in the second functional, once it is predicted to gain under 4 meV more in the first or 8 meV in the second, and that gain is counted. One that runs out of steps may have up to 50 meV left. The size correction (after Kumagai and Oba) uses a static permittivity of 7.2 to 8.6 by axis.", "Only the nearest neighbours are listed, so longer bonds may be left out.", "The remaining notes are on the crystal's structure and ground state.", "The gap in r²SCAN is typically 20 to 30% too narrow, by our tests."], "caution": "Some of these results are doubtful; see the notes after them.", "values": {"host_band_gap_eV": 3.58, "stable_charges": [1, 0, -1], "transition_levels": [{"charges": "+1/0", "above_valence_band_eV": 0.39, "below_conduction_band_eV": 3.19}, {"charges": "0/-1", "above_valence_band_eV": 1.17, "below_conduction_band_eV": 2.41}]}, "structure": {"cell": {"a": 5.616, "c": 8.853}, "sites": [["Ge", "2a", 0, 0, 0], ["Si", "2c", 0, 0.5, 0.25], ["S", "8g", 0.223, 0.2591, 0.1288]], "relaxed_in": "r²SCAN", "starting_structure": "a calculated one from the Alexandria database"}, "ground_state": {"method": "r²SCAN", "program": "our DFT code", "energy_above_hull_meV_per_atom": 9, "magnetic_order": "none"}, "notes_on_the_results": {"notes": ["VASP then ran HSE06 on three of the defect's structures and on the perfect cell, with the atoms held. Those are the states that were stable in r²SCAN or might become so, and the hybrid hasn't tested any other charge. The valence-band top is the perfect cell's highest level, moved by r²SCAN's step from its k-point to the true top, and the gap of 3.6 eV is HSE06's by our DFT code.", "As the Fermi level rises through the gap, the defect's charge goes from +1 to 0, then −1. (+1/0) lies 0.39 eV above the valence-band top and 3.19 eV below the conduction-band bottom. (0/−1) lies 1.17 eV above the valence-band top and 2.41 eV below the conduction-band bottom.", "Counting from the valence-band top, the study from r²SCAN's energies, in the same gap, has (+1/0) at 0.31 eV; (0/−1) at 1.19 eV.", "At a charge of −1, it has 1 Si at 1.66 Å and 1 Ge at 1.77 Å, where S had 1 Si at 2.13 Å and 1 Ge at 2.23 Å, and lies 0.4 Å off the site. At a charge of 0, with one unpaired electron and 76% of the atoms' spin on one N, it has 1 Si at 1.72 Å and 1 Ge at 1.84 Å, where S had 1 Si at 2.13 Å and 1 Ge at 2.23 Å, and lies 0.6 Å off the site. At a charge of +1, it has 1 Si at 1.73 Å, 1 S at 1.77 Å and 1 Ge at 1.94 Å, where S had 1 Si at 2.13 Å and 1 Ge at 2.23 Å, and lies 1.4 Å off the site.", "HSE06 often makes so wide a gap too narrow, by a few tenths of an eV or, in the widest, by over 2 eV, so levels may lie further from one edge or both than is given, and one just inside the true gap may be missed."]}, "run_times": {"this_property": ["Our DFT code, r²SCAN single point (6 atoms, 4×4×4 k-mesh): 13 s on 4 vCPUs (AMD EPYC 7571).", "Our DFT code, HSE06 single point with band energies (6 atoms, 4×4×4 k-mesh, bands at 2 k-points): 17 s on 16 vCPUs (AMD EPYC).", "Our DFT code, r²SCAN single point with band energies (6 atoms, 5×5×5 k-mesh, bands at 4 k-points): 7 s on 4 vCPUs (AMD EPYC).", "Our DFT code, r²SCAN DFPT Γ-point phonons, permittivity and Born charges with their ground state (6 atoms, 4×4×4 k-mesh, further k-points of its own for the field's response): 29 s on 4 vCPUs (Intel Xeon Platinum 8488C).", "pydefect, finite-size charge corrections, 9 runs: 2 to 4 s each on 4 vCPUs, summing to 22 s.", "Its runs, timed or not, include those on the perfect crystal, and the semilocal search for the defect's structures."]}}